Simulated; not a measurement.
{"formula": "EuTe", "space_group": "Fm-3m", "property": "Bader charges", "method": {"name": "r²SCAN+rVV10, with Bader's analysis of the density", "program": "our DFT code", "known_error": "In our tests on over 100 crystals, our DFT code's and VASP's mean charges of an element differed by 0.01 e in the median, and by about 0.3 e at most, in perchlorates, where our DFT code's match a calculation with all the electrons."}, "notes": ["A Bader charge is not an oxidation state: in a salt it's usually smaller, and in an alloy it also counts how the atoms share the space.", "Our own script averages the atoms' charges, and gives any maximum of the density on a bond between two like atoms of a non-metal or metalloid to those atoms.", "Electrons between the atoms, as in an electride, count as an atom's unless the density has a maximum there.", "The values leave out spin–orbit coupling.", "The remaining notes are on the crystal's structure and ground state.", "r²SCAN can make the volume of a compound of divalent Eu 5% too small."], "caution": "The crystal's structure or ground state is in some doubt; see the notes after the results.", "structure": {"cell": {"a": 6.507}, "sites": [["Eu", "4a", 0, 0, 0], ["Te", "4b", 0.5, 0.5, 0.5]], "relaxed_in": "r²SCAN+rVV10", "starting_structure": "a measured one from the Crystallography Open Database"}, "values": {"mean_charges_e": {"Eu": 1.4, "Te": -1.4}, "mean_basin_volumes_Å3": {"Eu": 21.9, "Te": 47.0}}, "ground_state": {"method": "r²SCAN+rVV10", "program": "our DFT code", "energy_above_hull_meV_per_atom": 0, "magnetic_order": "ferromagnetic"}, "notes_on_the_results": {"notes": ["The remaining notes are on the crystal's structure and ground state.", "r²SCAN puts europium's filled 4f states too high, which often closes a gap, and then makes its magnetic order unreliable. In that functional the crystal's electrons nearly fill whole bands, so the real one may well be a semiconductor.", "Spin–orbit coupling takes the ground state's density of states at the Fermi level from 0.20 to 0.45 per eV per atom.", "r²SCAN+rVV10 can choose the wrong magnetic order in a metal."]}, "run_times": {"this_property": ["Our DFT code, r²SCAN+rVV10 single point with Bader charges (2 atoms, 3,456 k-points, spin-polarised): 33 s on 4 vCPUs (AMD EPYC)."]}}